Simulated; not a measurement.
{"fragment": "Ta(NH2)(HF)", "formula": "TaH3NF", "face": "ε-TaN(10-11)", "about": "Part of a network of reactions for the thermal atomic layer deposition of TaN on itself. The slab was cut from the crystal at rev-vdW-DF2's lattice (a = 5.210, c = 2.913 Å), and is 9.2 Å thick, with its lowest 58% of atoms held and N outermost. In rev-vdW-DF2 it had the lowest surface energy of 12 endings with the film's own formula, of 4 low-index faces that aren't polar, each in its smallest cell. In rev-vdW-DF2's tests of this slab with Cl, CO and an adatom, a finer k-mesh than the energies' moved an energy of adsorption by up to 0.02 eV (0.7%), a wider cell (where the site was the same) by 0.006 eV (0.3%), and more held layers by 0.03 eV (1.1%), where the percentages are of those energies' mean size. Vibrations are taken on a rigid slab, so by the reduced mass the stretch of a bond to one of its N, other than H's, can be a quarter or more too low. The film is taken to be this form of the crystal, though it may grow in another, or be amorphous.", "method": "Plane-wave PAW DFT. rev-vdW-DF2 made the structures and vibrations, from starts that learned potentials proposed, and r²SCAN+rVV10, optB88-vdW and RPBE are single points on those structures. optB88-vdW is close kin to rev-vdW-DF2, so their agreement shows little, and RPBE has no dispersion, so it binds large fragments too weakly. A star marks what is adsorbed. Each fragment is alone in its cell on a clean face, where a film that grows is crowded and rough. Energies are electronic, with no zero-point energy unless they say so. The slab is Ta48N48, with its lowest 56 atoms held, in a cell of 1.12 nm² by 25 Å, with a dipole correction. Its k-mesh is 2×2 shifted for structures and 3×3 shifted for energies, which are extrapolated from a Gaussian smearing of 0.2 eV. Each energy had a search for lower electronic states. rev-vdW-DF2's also tested for a magnet, and the other methods have spin only where it found one. Free molecules and solids were relaxed in rev-vdW-DF2 too, in cells and meshes of their own, and each method has one cutoff for them and the slab. Atoms count as bonded within 1.22 times the sum of their covalent radii plus 0.1 Å, and hollows of different stacking aren't told apart. Wavenumbers are with the slab held still, so by the reduced mass the stretch of a bond to one of its atoms is too low, by up to about half where that atom is much the lighter.", "search": "The learned potential PET-MAD relaxed 112 starts, which were made by docking it at random sites. It then tried 64 changes to the lowest. Another learned potential relaxed 144 more starts. DFT relaxed 5 of the proposed structures.", "known_errors": ["Against 9 binding energies of H, O and small molecules on Ru, Rh and Ir, derived from measurements, the mean absolute error was 0.33 eV (29% of the mean size) in rev-vdW-DF2, 0.49 (43%) in r²SCAN+rVV10, 0.33 (29%) in optB88-vdW and 0.29 (25%) in RPBE. In rev-vdW-DF2, all of them were too strong. RPBE's error is mostly that of NH₃ and two alkanes, which it binds too weakly or not at all. In rev-vdW-DF2, 7 differences between them of over 0.2 eV (0.61 on average) were 25% off, and 100% had the right sign. So rev-vdW-DF2 missed our pass mark (0.2 eV and 25%, with differences under 50% off and 85% right in sign). Trends between faces are barely tested. No measured case had a halogen, a precursor or a large ligand, or was on Mo or a compound.", "In all 26 whole reactions that were checked against tabulated enthalpies (of metal halides, carbonyls and RuO₄), all four methods put the way from the gaseous precursor to the film too far uphill, by a mean 1.6 to 1.9 eV a molecule (47% to 57% of the mean size). Their spread doesn't show this error, and how it's shared among the steps is unknown.", "A random 75 early fragments were searched again, about three times as hard and from another seed. In rev-vdW-DF2 that found a state over 0.1 eV lower (3% of a mean formation energy) in 6 of them, by at most 0.8 eV. The larger ones among them had had about 50 to 65 starts on PET-MAD, where later ones have 112."], "first_starts_that_became_something_else_on_PET-MAD": {"Ta(NH2)F* + H*": 51, "TaH(NH2)F*": 30, "Ta(NH3)F*": 17, "TaF* + NH2* + H*": 2, "others": 5}, "formation_energy_eV": {"reaction": "Ta(solid) + HF(g) + NH3(g) → Ta(NH2)(HF)* + 0.5 H2(g)", "rev-vdW-DF2": -1.22, "r²SCAN+rVV10": -1.37, "optB88-vdW": -1.31, "RPBE": -0.37, "range": "1.00 eV, 94% of their mean size (0.15 eV without RPBE)", "signs": "agree"}, "in_rev-vdW-DF2": {"bonded": "Ta to 2 N and 4 Ta; N to 1 Ta", "bonds_to_the_slab_Å": {"Ta1–N(s)": [1.97, 2.07], "Ta1–Ta(s)": [2.76, 2.89, 3.14, 3.17], "N4–Ta(s)": [2.37]}, "own_bonds_Å": {"Ta1–F2": 2.4, "F2–H3": 1.01, "Ta1–N4": 2.11, "N4–H5": 1.02, "N4–H6": 1.02}, "bader_charge_e": 0.66, "bader_charges_e": {"Ta1": 1.42, "F2": -0.75, "H3": 0.55, "N4": -1.29, "H5": 0.37, "H6": 0.38}, "work_function_eV": {"clean": 4.28, "with_it": 3.96}, "d_band_centre_of_the_bonded_atoms_when_clean_eV": 0.95, "largest_move_of_a_slab_atom_Å": 0.18, "wavenumbers_cm-1": "86 94 115 149 176 204 210 271 489 512 584 656 715 730 1489 2502 3354 3439", "poses_and_their_eV_above_it_on_the_structures_mesh": [["Ta to 2 N and 4 Ta; N to 1 Ta", 0.0], ["Ta to 2 N and 4 Ta", 0.17], ["Ta to 1 N and 4 Ta; N to 1 Ta", 0.18]], "structure_Å": "Ta1 0.00 0.00 0.91; F2 -1.93 0.20 2.32; H3 -2.42 0.41 1.46; N4 0.37 1.98 1.53; H5 1.29 2.24 1.91; H6 -0.35 2.56 1.99; Ta(s) -1.68 0.07 -1.28; Ta(s) 0.32 2.66 -0.73; Ta(s) 0.34 -2.61 -0.86; N(s) 0.42 0.57 -0.92; Ta(s) 2.52 -0.06 -0.51; N(s) -1.16 -1.54 0.15"}, "doubts": ["Some of these results are doubtful; see the notes after them."], "notes_on_the_results": {"doubts": ["In DFT 2 of its 5 starts didn't stay whole, and the lowest of those became TaH(NH2)F*, so this minimum may be a high and short-lived one, whose energy is no guide to how strongly the face binds it."]}, "run_times": ["a search for a fragment's poses with the learned potential PET-MAD (102 atoms): 937 s on 16 vCPUs (Intel Xeon).", "relaxations with a learned potential, and not DFT (102 atoms): 25 s on one shared H100.", "rev-vdW-DF2 relaxation of a slab, 6 runs (96 to 102 atoms): 72 to 940 s each on 16 vCPUs (AMD EPYC, Intel Xeon).", "rev-vdW-DF2 single point on a slab, with a search for lower electronic states, 3 runs (96 to 102 atoms): 51 to 1,028 s each on 16 vCPUs (AMD EPYC, Intel Xeon).", "r²SCAN+rVV10 single point on a slab, with a search for lower electronic states, 2 runs (96 to 102 atoms): 294 to 514 s each on 16 vCPUs (AMD EPYC, Intel Xeon).", "optB88-vdW single point on a slab, with a search for lower electronic states, 2 runs (96 to 102 atoms): 78 to 342 s each on 16 vCPUs (AMD EPYC, Intel Xeon).", "RPBE single point on a slab, with a search for lower electronic states, 2 runs (96 to 102 atoms): 76 to 153 s each on 16 vCPUs (AMD EPYC, Intel Xeon).", "rev-vdW-DF2 force constants of an adsorbate by finite differences in the DFT code (102 atoms): 818 s on 16 vCPUs (AMD EPYC)."]}